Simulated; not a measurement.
{"material": "amorphous Si₉₅Al₅ oxynitride with 85% N", "nominal_atomic_percent": {"Al": 2.1, "N": 49.37, "O": 8.71, "Si": 39.82}, "how_its_cells_were_made": "The learned potential PET-MAD-S 1.6 cooled 6 melts of about 99 atoms (starting temperature 3700 to 4200 K) at 81 to 93 K/ps, with its pressure corrected to DFT's, to 45% of their starting temperature, and then to 300 K in a few ps. VASP, in r²SCAN+rVV10 without spin, then relaxed each glass's atoms and volume at 0 K. Springs kept the hot anions from pairing. So fast a quench leaves more disorder than a real glass has, and the composition may really crystallise or unmix.", "cell": "Number 3 of 6. One cell's values scatter about the glass's.", "atoms_in_the_cell": {"Al": 2, "N": 48, "O": 9, "Si": 39}, "structure": {"method": "A learned potential's quench, last relaxed in r²SCAN+rVV10 by our DFT code.", "cubic_cell_side_angstrom": 10.396, "positions_angstrom": {"Al": [[1.39, 2.33, 0.65], [4.62, 7.25, 2.41]], "N": [[2.56, 2.31, 5.38], [3.18, 6.26, 2.6], [7.14, 4.14, 1.51], [4.79, 1.73, 8.63], [7.21, 0.28, 4.22], [4.45, 1.25, 3.58], [4.71, 8.96, 3.2], [5.88, 6.06, 3.3], [0.33, 0.77, 0.77], [0.96, 7.65, 3.9], [0.48, 6.51, 1.43], [1.45, 8.85, 6.63], [8.97, 5.09, 10.07], [2.02, 10.25, 3.99], [1.98, 2.39, 9.12], [7.43, 6.93, 1.34], [7.49, 8.36, 3.68], [8.34, 1.7, 2.02], [0.87, 5.07, 8.37], [1.01, 4.02, 0.47], [6.67, 9.7, 1.45], [5.73, 1.89, 0.98], [8.55, 5.33, 7.18], [10.34, 0.22, 8.42], [4.31, 4.02, 4.29], [1.66, 8.92, 1.64], [9.96, 3.8, 5.22], [5.95, 5.22, 5.96], [0.41, 2.0, 3.42], [3.03, 10.15, 10.01], [1.6, 4.66, 3.39], [0.34, 1.22, 6.19], [9.82, 2.96, 7.92], [9.79, 9.89, 3.15], [7.03, 3.3, 4.01], [8.22, 6.1, 4.73], [6.96, 8.4, 9.25], [3.07, 5.55, 6.45], [9.5, 4.25, 2.49], [4.15, 8.8, 8.08], [5.86, 4.93, 10.15], [0.38, 6.31, 6.03], [4.67, 7.55, 0.34], [5.12, 6.53, 8.16], [4.12, 3.64, 1.75], [5.49, 1.98, 5.89], [9.54, 9.03, 5.72], [2.7, 1.45, 1.53]], "O": [[3.3, 5.06, 9.62], [3.96, 9.76, 5.65], [2.07, 7.69, 9.76], [8.21, 0.55, 10.1], [2.55, 0.52, 7.57], [9.99, 8.71, 10.29], [6.28, 10.1, 7.28], [8.09, 1.86, 6.08], [6.81, 7.74, 6.62]], "Si": [[7.4, 5.42, 0.43], [0.89, 7.88, 0.49], [0.26, 3.69, 3.64], [1.52, 6.34, 2.87], [1.45, 1.35, 4.71], [6.35, 9.53, 3.16], [3.53, 8.53, 9.68], [8.03, 3.31, 2.59], [0.52, 7.89, 5.52], [8.55, 9.5, 4.34], [6.64, 8.25, 0.43], [4.63, 5.68, 6.87], [9.51, 2.54, 6.28], [4.11, 2.44, 4.88], [9.69, 10.29, 9.96], [0.97, 9.18, 3.18], [6.01, 8.49, 7.9], [2.07, 0.01, 0.97], [7.17, 0.88, 0.97], [1.92, 4.26, 9.47], [3.05, 9.45, 6.95], [1.58, 5.66, 6.98], [0.09, 9.96, 6.83], [5.87, 4.67, 4.31], [9.51, 4.65, 8.46], [5.63, 3.66, 0.91], [3.33, 4.6, 3.0], [5.52, 1.1, 7.33], [3.31, 1.13, 8.92], [0.7, 1.76, 8.02], [3.77, 10.1, 4.05], [7.41, 6.76, 3.21], [4.68, 6.02, 9.67], [7.29, 6.24, 6.3], [9.42, 5.35, 5.66], [6.91, 1.82, 4.93], [9.85, 1.01, 2.37], [10.14, 4.99, 1.02], [4.27, 1.9, 1.98]]}}, "density": {"method": "The volume that VASP's r²SCAN+rVV10 gave after the learned potential's quench.", "known_error": "It was 4% from the measured density (root mean square) in 45 oxide glasses and dense films.", "g_per_cm3": 2.9}, "thermal_conductivity": {"method": "Calculated by the harmonic theory of Allen and Feldman, in r²SCAN+rVV10 without spin, by our plane-wave PAW DFT code. That relaxed the cell's atoms again at its volume, to 0.003 eV/Å, and found its force constants by perturbation theory, at 500 eV and Γ. They were interpolated to 4×4×4 wavevectors, with the long-ranged forces of the Born charges. A mode's diffusivity sums its couplings to the others by the heat flux, and we gave that sum's delta function a Gaussian's standard deviation of 1.8 meV, which is four spacings of the lower half of the modes. The modes have Bose–Einstein statistics, and the structure is frozen at every temperature. Anharmonicity, the long free paths of sound waves, any electrons' heat and a film's interfaces are left out.", "known_error": "It usually reads low, and it failed its check on films. For about 55 bulk oxide glasses at room temperature, it gave a median 0.8 of the measured value, and 0.65 to 1.1 for eight in ten. About a quarter of those were measured as diffusivities, which we multiplied by our own heat capacities. For 19 oxide and nitride films the median was 0.8 too, but that range was 0.5 to 1.6, and it predicted the changes between one laboratory's films no better than assuming none. In–Zn and In–Ga–Zn oxides read 0.45 to 0.75, and no oxide of Hf or Zr could be checked. Other temperatures are nearly unchecked, and the cold values can be much lower still, as Si₃N₄'s was at 100 K.", "cautions": ["Some of these results are doubtful; see the notes after them."], "at_300_k_w_per_m_k": 1.31, "along_x_y_and_z_at_300_k_w_per_m_k": [1.33, 1.39, 1.2], "by_temperature_w_per_m_k": {"100 K": 0.48, "150 K": 0.777, "200 K": 1.01, "250 K": 1.18, "300 K": 1.31, "400 K": 1.48, "500 K": 1.59, "600 K": 1.66}, "notes_on_the_results": {"cautions": ["In this cell, halving or doubling the Gaussian changes the value at 100 K by 12%."]}}, "dielectric_response": {"method": "Perturbation theory in r²SCAN+rVV10 by our DFT code, on a shifted 2×2×2 mesh, with the ions' part from the harmonic modes at Γ. One soft mode can dominate that part in a cell.", "known_error": "These weren't themselves checked against measurements. In 356 oxide cells both constants were a median 2% above those of a method in VASP, whose static constant erred by about 25% against measured oxides. That one was 1.6 to 1.8 times too high for five of nine films with much La or Zr, and only 0.4 to 0.6 of the four highest measured constants, those of Nb₂O₅, SrTa₂O₆, LaLuO₃ and a bismuth borate.", "electronic_dielectric_constant": 3.82, "static_dielectric_constant": 8.41, "mean_born_charges_e": {"Al": 2.76, "N": -2.37, "O": -2.01, "Si": 3.24}}, "run_times": ["r²SCAN+rVV10 relaxation, perturbation theory with a field and Allen–Feldman sums in our DFT code (98 atoms): 397 s on 16 vCPUs (AMD EPYC)."]}